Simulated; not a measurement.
{"formula": "SrTcO3", "space_group": "Pnma", "property": "effective masses", "method": {"name": "r²SCAN without spin–orbit coupling or phonons, as the bare bands' conductivity masses, averaged over each edge's carriers at 300 K", "program": "The DFT code and BoltzTraP2 26.3.1", "known_error": "We have no test on magnets, whose masses depend strongly on the functional."}, "notes": ["A carrier's mass is the harmonic mean over directions.", "The distance to the next band is the least at one k-point, among the states within 0.1 eV of the edge.", "The moments are held in their order, which a real crystal may have lost at 300 K. Another order, even of nearly the same energy, can halve or double a heavy mass.", "Coordinates of k are in the reciprocal axes of the conventional cell.", "The remaining notes are on the crystal's structure and ground state.", "r²SCAN can choose the wrong magnetic order, or give one to a crystal that really has none."], "caution": "Some of these results are doubtful; see the notes after them.", "structure": {"cell": {"a": 5.58, "b": 7.903, "c": 5.611}, "sites": [["Sr", "4c", 0.0148, 0.25, 0.4976], ["Tc", "4a", 0, 0, 0], ["O", "4c", 0.4962, 0.25, 0.5498], ["O", "8d", 0.2283, 0.5258, 0.7284]], "relaxed_in": "r²SCAN", "starting_structure": "a calculated one from the Materials Project"}, "values": {"electron_mass_mₑ": 0.55, "electron_masses_by_direction_mₑ": {"along b": 0.43, "along c": 0.64, "along a": 0.64}, "electron_density_of_states_mass_mₑ": 2.3, "effective_density_of_conduction_states_at_300_K_per_cm3": 9e+19, "conduction_bottom_at": "near k = (0.25, 0, 0.26)", "distance_to_the_next_conduction_band_of_its_spin_eV": 0.0, "hole_mass_mₑ": 2.8, "hole_masses_by_direction_mₑ": {"along c": 2.7, "along a": 2.7, "along b": 3.0}, "hole_density_of_states_mass_mₑ": 11, "effective_density_of_valence_states_at_300_K_per_cm3": 8.5e+20, "valence_top_at": "zone-boundary point k = (0.5, 0, 0.5)", "distance_to_the_next_valence_band_of_its_spin_eV": 0.0}, "ground_state": {"method": "r²SCAN", "program": "dft", "energy_above_hull_meV_per_atom": 0, "magnetic_order": "antiferromagnetic"}, "notes_on_the_results": {"notes": ["Two bands of one spin meet at the valence top.", "The gap of these bands, 1.42 eV, is well under HSE06's, 2.68, so their edges may be other states than the real ones, or have other shapes.", "The remaining notes are on the crystal's structure and ground state.", "Without a U, the gap in r²SCAN of a compound with moments on an open d shell can be several times too narrow."]}, "run_times": {"this_property": ["r²SCAN single point with band energies, 7 runs (20 atoms, 150 k-points, spin-polarised): from 19 s (bands at 1 k-point) to 2.1 min (bands at 320 k-points) on 16 vCPUs (AMD EPYC), summing to 5.3 min.", "BoltzTraP2, band interpolation and Boltzmann transport (20 atoms, 20 bands, 738 irreducible k-points): 39 s on 4 vCPUs (AMD EPYC).", "Together these used 88 vCPU-minutes."]}}